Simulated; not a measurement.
{"material": "Sc₃FeC₄ on 3C-SiC(001)", "family": "contacts to silicon carbide", "design": {"semiconductor": "3C-SiC", "face": "(001)", "contact": "Sc3FeC4"}, "name": "Sc₃FeC₄ on 3C-SiC(001)", "semiconductor": "3C-SiC", "semiconductor_face": "(001)", "contact": "Sc3FeC4", "contact_structure": "relaxed from COD 4109720", "contact_space_group": "Immm", "spin": "parallel moments", "terminating_element": null, "segregated_element": null, "method": "Periodic cells of alternating semiconductor and contact, each with two interfaces and its own orientation of the contact, which takes the strain. The learned potential PET-MAD chose each cell's endings and arrangement. Our DFT code then relaxed all but the semiconductor's middle in r²SCAN (PAW, 480 eV). A barrier joins r²SCAN's Fermi level to the bulk's HSE06 band edges through the electrostatic potential in that middle, with spin–orbit coupling in the valence edge. It and the interface energy are means of the cell's two interfaces. The interface energy is against the bulk semiconductor and the strained contact, whose strain energy is the learned potential's, at the chemical potentials given, which are in the middle of any range that is left free, and against the pure element for any added atoms. That with no reservoir has each cell at the potentials that favour it least, of those that the two crystals allow. A relaxation has settled once its forces are under 0.12 eV/Å and the next step promises under 0.03 eV, or once they are under 0.35 eV/Å and two steps have gained under 0.03 eV.", "check_against_measurements": {"summary": "This method failed its comparison with measurements on such contacts. Against 8 published barriers of cleanly laid or reacted contacts on bare 6H-SiC, it was 0.39 eV off (root mean square), and 0.18 eV too high on average. Seven more, on oxygen-covered 3C-SiC, were 0.71 eV too low. Over all 15, the difference between two contacts was 0.51 eV off, which is worse than the 0.41 eV of predicting none, and had the right sign in only 12 of 23 pairs that differ by 0.2 eV or more. Most compounds, and interface energies, are unchecked. The calculated gaps are 0.11 to 0.14 eV under the measured ones in Hara's thesis (Kyoto University). So these values are this method's, and aren't known to be a real contact's.", "properties": {}}, "notes": ["with one cell, the barrier is that of the arrangement found, and another search could give a different one", "every interface is clean and at 0 K; the search lets the outer 3 to 4 Å of each crystal mix, which for a reactive metal can take up most or all of the contact, as that may be only 11 Å thick", "the search is short and can miss the lowest arrangement, and the barriers have no image lowering or band bending", "the k-mesh is shifted to leave out the zone's centre, so states at a band's very edge aren't sampled; a negative barrier means that the Fermi level lies in the band, and its size is rough", "VASP supplied the band edges' small steps from the k-mesh to the true extrema, and the spin–orbit shift", "the learned potential has no spin; in r²SCAN the moments were set parallel and no other order was tried, though the real crystal may be antiferromagnetic or nonmagnetic"], "electron_barrier_eV": 0.18, "hole_barrier_eV": 2.04, "hse06_band_gap_eV": 2.22, "interface_energy_J_per_m2": 1.52, "interface_energy_with_no_reservoir_J_per_m2": 2.66, "values_are": "means over the cells", "cells_without_a_result": 1, "barrier_standard_error_eV": 0.27, "barrier_standard_error_is": "from the 0.27 eV by which such a contact's cells usually scatter", "chemical_potentials_against_the_elements_eV": {"Si": -0.36, "C": -0.36, "Sc": -0.52, "Fe": -1.56}, "cells": [{"contact_face": "(101)", "contact_strains_percent": [5.4, -0.6], "area_angstrom2": 56.9, "formula": "C86Fe8Sc30Si60", "electron_barrier_eV": 0.18, "hole_barrier_eV": 2.04, "interface_energy_J_per_m2": 1.52, "k_mesh": [4, 4, 1], "largest_force_eV_per_angstrom": 0.154, "relaxation_settled": true, "thickest_mixed_layer_angstrom": 0.0, "contact_atoms": 70, "contact_atoms_over_3.6_angstrom_from_the_semiconductors": 50, "structure_from_the_learned_potential": {"lattice_angstrom": [[3.079, 6.157, 0.0], [-6.157, 6.157, 0.0], [2.026, -4.12, 36.692]], "species": ["Sc", "Sc", "C", "C", "C", "C", "Fe", "Fe", "C", "C", "C", "C", "Sc", "Sc", "Sc", "Sc", "Sc", "Sc", "Si", "Si", "Si", "Si", "Si", "Si", "C", "C", "C", "C", "C", "C", "Si", "Si", "Si", "Si", "Si", "Si", "C", "C", "C", "C", "C", "C", "Si", "Si", "Si", "Si", "Si", "Si", "C", "C", "C", "C", "C", "C", "Si", "Si", "Si", "Si", "Si", "Si", "C", "C", "C", "C", "C", "C", "Si", "Si", "Si", "Si", "Si", "Si", "C", "C", "C", "C", "C", "C", "Si", "Si", "Si", "Si", "Si", "Si", "C", "C", "C", "C", "C", "C", "Si", "Si", "Si", "Si", "Si", "Si", "C", "C", "C", "C", "C", "C", "Si", "Si", "Si", "Si", "Si", "Si", "C", "C", "C", "C", "C", "C", "Si", "Si", "Si", "Si", "Si", "Si", "C", "C", "C", "C", "C", "C", "Si", "Si", "Si", "Si", "Si", "Si", "Sc", "Sc", "Sc", "Sc", "Sc", "Sc", "C", "C", "C", "C", "Fe", "Fe", "C", "C", "C", "C", "Sc", "Sc", "Sc", "Sc", "Sc", "Sc", "C", "C", "C", "C", "Fe", "Fe", "C", "C", "C", "C", "Sc", "Sc", "Sc", "Sc", "Sc", "Sc", "C", "C", "C", "C", "Fe", "Fe", "C", "C", "C", "C", "Sc", "Sc", "Sc", "Sc"], "cartesian_positions_angstrom": [[-2.305, 3.763, -15.053], [-5.384, 6.842, -15.053], [-3.293, 7.901, -14.428], [-0.214, 4.822, -14.428], [-1.252, 5.856, -14.423], [-4.33, 8.935, -14.423], [1.899, 4.896, -14.22], [-1.179, 7.974, -14.22], [0.915, 8.009, -13.731], [-2.164, 11.088, -13.731], [-1.152, 10.051, -13.72], [1.926, 6.972, -13.72], [-0.072, 2.905, -13.056], [-3.15, 5.984, -13.056], [-3.014, 9.233, -12.531], [0.065, 6.154, -12.531], [-3.068, 12.248, -11.963], [0.011, 9.169, -11.963], [-4.479, 7.735, -10.411], [-1.4, 4.657, -10.411], [-1.697, 7.682, -10.341], [1.381, 4.603, -10.341], [-4.584, 4.605, -10.32], [-1.505, 1.527, -10.32], [-4.632, 6.178, -9.283], [-1.552, 3.1, -9.283], [-1.546, 6.156, -9.259], [1.531, 3.076, -9.259], [-1.521, 9.228, -9.237], [1.557, 6.15, -9.238], [-0.004, 3.072, -8.174], [-3.082, 6.152, -8.174], [-0.005, 6.171, -8.164], [-3.084, 9.249, -8.165], [-6.15, 6.16, -8.158], [-3.07, 3.083, -8.158], [-3.082, 7.698, -7.094], [-0.004, 4.619, -7.094], [-0.005, 1.541, -7.085], [-3.083, 4.621, -7.085], [0.005, 7.704, -7.083], [-3.073, 10.782, -7.082], [1.537, 4.62, -5.992], [-1.541, 7.698, -5.991], [-1.539, 4.62, -5.99], [-4.618, 7.7, -5.99], [-1.539, 1.54, -5.984], [-4.617, 4.619, -5.983], [-1.54, 3.082, -4.903], [-1.54, 6.159, -4.905], [-1.54, 9.236, -4.903], [-4.618, 6.16, -4.904], [1.539, 3.081, -4.905], [1.539, 6.157, -4.903], [3.079, 6.157, -3.81], [0.0, 3.079, -3.81], [0.0, 6.157, -3.81], [0.0, 9.236, -3.81], [-3.079, 6.157, -3.81], [-3.079, 9.236, -3.81], [0.0, 1.539, -2.721], [0.0, 4.618, -2.721], [0.0, 7.696, -2.721], [-3.079, 4.618, -2.721], [-3.079, 7.696, -2.721], [-3.079, 10.775, -2.721], [-1.539, 10.775, -1.633], [-4.618, 7.696, -1.633], [1.539, 4.618, -1.633], [1.539, 7.696, -1.633], [-1.539, 4.618, -1.633], [-1.539, 7.696, -1.633], [-4.618, 6.157, -0.544], [1.539, 3.079, -0.544], [1.539, 6.157, -0.544], [-1.539, 3.079, -0.544], [-1.539, 6.157, -0.544], [-1.539, 9.236, -0.544], [0.0, 9.236, 0.544], [-3.079, 6.157, 0.544], [-3.079, 9.236, 0.544], [3.079, 6.157, 0.544], [0.0, 3.079, 0.544], [0.0, 6.157, 0.544], [-3.079, 4.618, 1.633], [-3.079, 7.696, 1.633], [-3.079, 10.775, 1.633], [0.0, 1.539, 1.633], [0.0, 4.618, 1.633], [0.0, 7.696, 1.633], [1.539, 7.696, 2.721], [-1.539, 4.618, 2.721], [-1.539, 7.696, 2.721], [-1.539, 10.775, 2.721], [-4.618, 7.696, 2.721], [1.539, 4.618, 2.721], [-1.539, 3.079, 3.81], [-1.539, 6.157, 3.81], [-1.539, 9.236, 3.81], [-4.618, 6.157, 3.81], [1.539, 3.079, 3.81], [1.539, 6.157, 3.81], [3.079, 6.152, 4.897], [0.0, 3.079, 4.895], [0.002, 6.149, 4.892], [0.001, 9.239, 4.896], [-3.08, 6.152, 4.896], [-3.078, 9.238, 4.893], [0.0, 7.688, 5.974], [-3.083, 7.699, 5.981], [0.005, 1.538, 5.987], [0.001, 4.615, 6.002], [-3.081, 10.769, 6.004], [-3.077, 4.62, 6.006], [-1.539, 7.686, 7.041], [-1.542, 1.536, 7.049], [-4.614, 7.699, 7.067], [1.538, 4.603, 7.084], [-4.62, 4.621, 7.089], [-1.533, 4.616, 7.095], [-1.528, 9.213, 8.133], [1.552, 6.142, 8.145], [-1.524, 3.068, 8.158], [-4.615, 6.17, 8.177], [-1.557, 6.171, 8.174], [1.521, 3.077, 8.206], [0.016, 6.29, 9.216], [-3.058, 9.048, 9.226], [0.024, 9.144, 9.231], [0.007, 0.245, 9.247], [-3.108, 6.272, 9.307], [-0.038, 2.819, 9.319], [1.589, 4.602, 10.827], [-1.481, 7.689, 11.008], [-1.571, 10.722, 11.434], [1.525, 7.595, 11.517], [-1.41, 4.655, 11.971], [-4.483, 7.775, 12.041], [0.702, 5.739, 12.651], [-3.423, 9.876, 12.657], [-2.398, 8.857, 12.672], [-0.334, 6.742, 12.689], [2.771, 5.774, 13.158], [-0.311, 8.866, 13.189], [-4.346, 5.853, 13.353], [-3.315, 4.814, 13.356], [-1.266, 2.784, 13.366], [-0.23, 1.743, 13.39], [0.823, 3.837, 13.993], [-2.25, 6.904, 14.008], [0.941, 7.015, 14.644], [-2.149, 10.106, 14.636], [-5.15, 7.09, 15.217], [-2.075, 4.011, 15.209], [-4.052, 9.198, 15.813], [-0.973, 6.119, 15.811], [0.026, 5.113, 15.816], [-3.051, 8.195, 15.811], [2.137, 5.143, 16.217], [-0.94, 8.225, 16.209], [-4.991, 5.182, 16.634], [-1.913, 2.106, 16.633], [-0.904, 1.098, 16.638], [-3.983, 4.174, 16.636], [0.193, 3.2, 17.211], [-2.884, 6.278, 17.213], [0.273, 6.356, 17.82], [-2.806, 9.434, 17.819], [-5.806, 6.435, 18.429], [-2.727, 3.357, 18.427], [-4.71, 8.543, 19.0], [-1.632, 5.464, 18.998], [-0.626, 4.454, 19.002], [-3.705, 7.533, 19.001], [1.484, 4.489, 19.419], [-1.595, 7.568, 19.42], [-2.565, 10.68, 19.82], [0.513, 7.601, 19.821], [1.516, 6.598, 19.823], [-1.562, 9.676, 19.823], [-0.459, 2.543, 20.428], [-3.538, 5.621, 20.428], [-0.391, 5.694, 21.0], [-3.469, 8.772, 21.0]]}, "structure_relaxed_in_r2scan": {"lattice_angstrom": [[3.079, 6.157, 0.0], [-6.157, 6.157, 0.0], [1.992, -4.151, 36.655]], "species": ["Sc", "Sc", "C", "C", "C", "C", "Fe", "Fe", "C", "C", "C", "C", "Sc", "Sc", "Sc", "Sc", "Sc", "Sc", "Si", "Si", "Si", "Si", "Si", "Si", "C", "C", "C", "C", "C", "C", "Si", "Si", "Si", "Si", "Si", "Si", "C", "C", "C", "C", "C", "C", "Si", "Si", "Si", "Si", "Si", "Si", "C", "C", "C", "C", "C", "C", "Si", "Si", "Si", "Si", "Si", "Si", "C", "C", "C", "C", "C", "C", "Si", "Si", "Si", "Si", "Si", "Si", "C", "C", "C", "C", "C", "C", "Si", "Si", "Si", "Si", "Si", "Si", "C", "C", "C", "C", "C", "C", "Si", "Si", "Si", "Si", "Si", "Si", "C", "C", "C", "C", "C", "C", "Si", "Si", "Si", "Si", "Si", "Si", "C", "C", "C", "C", "C", "C", "Si", "Si", "Si", "Si", "Si", "Si", "C", "C", "C", "C", "C", "C", "Si", "Si", "Si", "Si", "Si", "Si", "Sc", "Sc", "Sc", "Sc", "Sc", "Sc", "C", "C", "C", "C", "Fe", "Fe", "C", "C", "C", "C", "Sc", "Sc", "Sc", "Sc", "Sc", "Sc", "C", "C", "C", "C", "Fe", "Fe", "C", "C", "C", "C", "Sc", "Sc", "Sc", "Sc", "Sc", "Sc", "C", "C", "C", "C", "Fe", "Fe", "C", "C", "C", "C", "Sc", "Sc", "Sc", "Sc"], "cartesian_positions_angstrom": [[-2.308, 3.771, -15.063], [-5.387, 6.849, -15.063], [-3.281, 7.928, -14.374], [-0.203, 4.85, -14.373], [-1.237, 5.893, -14.377], [-4.316, 8.972, -14.377], [1.896, 4.911, -14.119], [-1.182, 7.99, -14.12], [0.91, 8.015, -13.711], [-2.169, 11.094, -13.711], [-1.158, 10.063, -13.705], [1.92, 6.984, -13.705], [-0.081, 2.917, -13.022], [-3.16, 5.995, -13.022], [-3.008, 9.256, -12.487], [0.07, 6.178, -12.487], [-3.06, 12.268, -11.964], [0.019, 9.189, -11.965], [-4.458, 7.729, -10.404], [-1.38, 4.65, -10.403], [-1.664, 7.678, -10.366], [1.415, 4.6, -10.366], [-4.628, 4.592, -10.323], [-1.549, 1.514, -10.323], [-4.631, 6.168, -9.276], [-1.553, 3.089, -9.276], [-1.54, 6.153, -9.25], [1.539, 3.075, -9.249], [-1.526, 9.221, -9.222], [1.552, 6.143, -9.221], [-0.002, 3.068, -8.179], [-3.08, 6.147, -8.179], [-0.005, 6.166, -8.162], [-3.083, 9.242, -8.162], [-6.15, 6.159, -8.156], [-3.072, 3.083, -8.155], [-3.08, 7.691, -7.083], [0.0, 4.614, -7.086], [-0.007, 1.541, -7.072], [-3.083, 4.622, -7.071], [0.008, 7.7, -7.072], [-3.075, 10.776, -7.072], [1.539, 4.616, -5.988], [-1.538, 7.697, -5.99], [-1.537, 4.62, -5.99], [-4.619, 7.694, -5.991], [-1.54, 1.541, -5.981], [-4.62, 4.618, -5.984], [-1.539, 3.083, -4.897], [-1.539, 6.158, -4.9], [-1.54, 9.236, -4.898], [-4.618, 6.157, -4.897], [1.54, 3.075, -4.9], [1.539, 6.156, -4.898], [3.079, 6.157, -3.81], [0.0, 3.079, -3.81], [0.0, 6.157, -3.81], [0.0, 9.236, -3.81], [-3.079, 6.157, -3.81], [-3.079, 9.236, -3.81], [0.0, 1.539, -2.721], [0.0, 4.618, -2.721], [0.0, 7.696, -2.721], [-3.079, 4.618, -2.721], [-3.079, 7.696, -2.721], [-3.079, 10.775, -2.721], [-1.539, 10.775, -1.633], [-4.618, 7.696, -1.633], [1.539, 4.618, -1.633], [1.539, 7.696, -1.633], [-1.539, 4.618, -1.633], [-1.539, 7.696, -1.633], [-4.618, 6.157, -0.544], [1.539, 3.079, -0.544], [1.539, 6.157, -0.544], [-1.539, 3.079, -0.544], [-1.539, 6.157, -0.544], [-1.539, 9.236, -0.544], [0.0, 9.236, 0.544], [-3.079, 6.157, 0.544], [-3.079, 9.236, 0.544], [3.079, 6.157, 0.544], [0.0, 3.079, 0.544], [0.0, 6.157, 0.544], [-3.079, 4.618, 1.633], [-3.079, 7.696, 1.633], [-3.079, 10.775, 1.633], [0.0, 1.539, 1.633], [0.0, 4.618, 1.633], [0.0, 7.696, 1.633], [1.539, 7.696, 2.721], [-1.539, 4.618, 2.721], [-1.539, 7.696, 2.721], [-1.539, 10.775, 2.721], [-4.618, 7.696, 2.721], [1.539, 4.618, 2.721], [-1.539, 3.079, 3.81], [-1.539, 6.157, 3.81], [-1.539, 9.236, 3.81], [-4.618, 6.157, 3.81], [1.539, 3.079, 3.81], [1.539, 6.157, 3.81], [3.079, 6.154, 4.9], [-0.001, 3.081, 4.9], [0.0, 6.151, 4.893], [0.0, 9.241, 4.901], [-3.079, 6.156, 4.899], [-3.078, 9.243, 4.894], [0.001, 7.688, 5.974], [-3.083, 7.704, 5.979], [0.004, 1.541, 5.993], [-0.004, 4.62, 5.986], [-3.08, 10.77, 5.985], [-3.073, 4.623, 5.997], [-1.54, 7.691, 7.06], [-1.547, 1.542, 7.074], [-4.608, 7.701, 7.092], [1.536, 4.611, 7.062], [-4.624, 4.624, 7.07], [-1.529, 4.621, 7.09], [-1.524, 9.222, 8.126], [1.556, 6.139, 8.131], [-1.536, 3.078, 8.157], [-4.615, 6.156, 8.157], [-1.55, 6.174, 8.184], [1.526, 3.098, 8.188], [0.028, 6.161, 9.231], [-3.049, 9.258, 9.228], [0.016, 9.366, 9.269], [0.019, 0.115, 9.276], [-3.112, 5.998, 9.307], [-0.037, 2.936, 9.316], [1.578, 4.601, 10.858], [-1.501, 7.684, 10.85], [-1.564, 10.705, 11.38], [1.516, 7.624, 11.375], [-1.391, 4.696, 11.912], [-4.467, 7.774, 11.911], [0.699, 5.777, 12.601], [-3.406, 9.863, 12.609], [-2.376, 8.854, 12.601], [-0.329, 6.786, 12.609], [2.773, 5.794, 13.02], [-0.304, 8.874, 13.021], [-4.362, 5.85, 13.27], [-3.316, 4.818, 13.27], [-1.284, 2.771, 13.268], [-0.239, 1.738, 13.269], [0.836, 3.845, 13.954], [-2.243, 6.925, 13.954], [0.93, 7.026, 14.579], [-2.147, 10.104, 14.579], [-5.17, 7.081, 15.153], [-2.091, 4.003, 15.154], [-4.064, 9.193, 15.763], [-0.986, 6.114, 15.764], [0.021, 5.11, 15.763], [-3.057, 8.188, 15.763], [2.124, 5.142, 16.168], [-0.955, 8.22, 16.17], [-5.009, 5.182, 16.58], [-1.931, 2.104, 16.58], [-0.917, 1.092, 16.584], [-3.995, 4.17, 16.584], [0.179, 3.199, 17.164], [-2.899, 6.278, 17.165], [0.257, 6.355, 17.773], [-2.822, 9.434, 17.773], [-5.822, 6.434, 18.385], [-2.743, 3.355, 18.385], [-4.727, 8.543, 18.97], [-1.648, 5.464, 18.97], [-0.634, 4.452, 18.966], [-3.712, 7.531, 18.966], [1.469, 4.491, 19.376], [-1.609, 7.57, 19.375], [-2.586, 10.677, 19.784], [0.493, 7.598, 19.784], [1.499, 6.591, 19.784], [-1.58, 9.67, 19.784], [-0.475, 2.55, 20.394], [-3.554, 5.629, 20.394], [-0.417, 5.684, 20.971], [-3.495, 8.763, 20.971]]}}], "notes_on_the_results": {"notes": ["the search could add or remove atoms at the chemical potentials given, as if from a reservoir, and the interface energy includes what that gained; had the two crystals been their only source, with pure elements left over, the same cells would give 2.66 J/m², or less if those elements reacted in turn"]}, "run_times": ["structure search with the learned potential PET-MAD, 2 runs (184 to 239 atoms): 1,396 to 1,811 s each on 16 vCPUs (AMD EPYC).", "r²SCAN relaxation in our DFT code (184 atoms): 1,499 s on 16 vCPUs (Intel Xeon).", "r²SCAN single point in our DFT code (184 atoms): 2,857 s on 16 vCPUs (Intel Xeon).", "r²SCAN relaxation in our DFT code (239 atoms): 1,514 s on 16 vCPUs (Intel Xeon).", "a step, with no result: 10,662 s on 60 vCPUs (Intel Xeon)."]}